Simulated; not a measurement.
{"formula": "Na2Hf(PO4)2", "space_group": "P-3", "property": "refractive index and optical absorption", "method": {"name": "r²SCAN by independent particles, moved to HSE06's gap, without excitons, local fields, phonons or spin–orbit coupling", "program": "dft", "known_error": "In our tests on 54 crystals with direct gaps over 1.2 eV, it missed the refractive index measured below the gap by 3% on average, while Abbe numbers were about a quarter too high, and absorption near the edge was often only half the measured."}, "notes": ["The onsets share the error of HSE06's gap. In our tests on 19 crystals other than halides to which it gave over 6 eV, HSE06 missed the measured gap, mostly an edge of absorption, by 0.65 eV on average, and was usually too narrow.", "The remaining notes are on the crystal's structure and ground state.", "The gap in r²SCAN is typically 20 to 30% too narrow, by our tests."], "structure": {"cell": {"a": 4.985, "c": 8.376}, "sites": [["Na", "2d", "1/3", "2/3", 0.3464], ["Hf", "1a", 0, 0, 0], ["P", "2d", "1/3", "2/3", 0.7888], ["O", "2d", "1/3", "2/3", 0.61], ["O", "6g", 0.059, 0.3608, 0.8537]], "relaxed_in": "r²SCAN", "starting_structure": "a calculated one, made by putting other elements into a structure from the Materials Project or the Crystallography Open Database and relaxing it with the learned potential PET-OMat"}, "values": {"refractive_index_at_long_wavelengths": 1.6, "electronic_permittivity": 2.55, "refractive_index_at_589_nm": 1.61, "refractive_index_at_589_nm_by_polarisation": {"across c": 1.61, "along c": 1.62}, "birefringence_at_long_wavelengths": 0.007, "birefringence_at_589_nm": 0.007, "abbe_number": 59, "onset_of_direct_absorption_at_1_per_μm_eV": 7.02, "onset_above_band_gap_eV": 0.1, "onset_of_direct_absorption_at_10_per_μm_eV": 7.09, "direct_absorption_at_589_nm_per_μm": 0, "efficiency_of_an_ideal_solar_cell_0.5_μm_thick_by_direct_absorption_percent": 0.0}, "ground_state": {"method": "r²SCAN", "program": "dft", "energy_above_hull_meV_per_atom": 12, "magnetic_order": "none"}, "notes_on_the_results": {"notes": ["Every transition is moved up by 1.09 eV, which makes the least direct gap 6.92 eV, as in HSE06. That is also its band gap.", "The transition across r²SCAN's least direct gap, at Γ, is weak: its Kane energy 2|p|²/m is 0.46 eV, as a mean over polarisations (0.69 across c and 0.00 along c). That is summed over the 2 transitions within about 0.03 eV of the lowest. The first transition at that point whose mean Kane energy is 1 eV or more lies 0.54 eV higher.", "The polarisations' onsets lie close together: their spread, from where one reaches 1 per μm to where all do, is 0.02 eV.", "Up to 14 eV, the mean ε₂, smoothed by 0.1 eV, has peaks of 2.5 at 7.6 eV, 2.1 at 9.3 eV, 2.1 at 10.7 eV and 3.3 at 12.0 eV."]}, "run_times": {"this_property": ["HSE06 single point with band energies (13 atoms, 36 k-points, bands at 7 k-points): 23 s on 16 vCPUs (Intel Xeon).", "r²SCAN single point with independent-particle optics (13 atoms, 150 k-points, 75-point k-mesh for the optics, 98 bands, k·p interpolation between the k-points): 30 s on 4 vCPUs (AMD EPYC).", "r²SCAN single point with independent-particle optics (13 atoms, 150 k-points, 1 k-point for the optics, 33 empty bands): 14 s on 4 vCPUs (AMD EPYC).", "Together these used 9.1 vCPU-minutes."]}}